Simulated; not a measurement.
{"formula": "AuNbS2", "space_group": "P-6m2", "property": "plasma frequency and Fermi velocity", "method": {"name": "r²SCAN", "program": "The DFT code and BoltzTraP2 26.3.1", "known_error": "In our tests on 28 metals, its plasma frequencies missed the measured ones by 13% in the median and were mostly too high, most of all in the magnets Fe and FeSn, at 1.7 and 2.6 times the measured."}, "notes": ["BoltzTraP2 interpolated the bands from 525 irreducible k-points. The sums over the Fermi surface are at 300 K, without spin–orbit coupling. The plasma frequency is Drude's, unscreened. All electrons are taken to have one mean free path λ, which isn't calculated. Correlations that make electrons heavier are left out."], "caution": "Some of these results are doubtful; see the notes after them.", "structure": {"cell": {"a": 3.351, "c": 7.725}, "sites": [["Au", "1a", 0, 0, 0], ["Nb", "1d", "1/3", "2/3", 0.5], ["S", "2g", 0, 0, 0.3006]], "relaxed_in": "r²SCAN", "starting_structure": "a calculated one, made by putting other elements into a structure from the Materials Project or the Crystallography Open Database and relaxing it with the learned potential PET-OMat"}, "values": {"plasma_frequency_eV": 0.72, "rms_fermi_velocity_1e5_m_per_s": 2.7, "resistivity_times_mean_free_path_1e-16_ohm_m2": 271, "lowest_plasma_frequency_eV": 0.69, "highest_plasma_frequency_eV": 0.76, "resistivity_times_mean_free_path_along_best_axis_1e-16_ohm_m2": 269, "resistivity_times_mean_free_path_along_worst_axis_1e-16_ohm_m2": 273}, "ground_state": {"method": "r²SCAN", "program": "dft", "energy_above_hull_meV_per_atom": 0, "magnetic_order": "none"}, "notes_on_the_results": {"notes": ["The plasma frequency is 0.69 eV in the ab plane and 0.76 along c, with a root mean square of 0.72. On their own k-mesh, these sums have 0.051 states per eV and atom at the Fermi level.", "The resistivity times λ is 273 × 10⁻¹⁶ Ω m² in the ab plane and 269 along c, with a harmonic mean of 271.", "In this method it has few carriers, whose number rests on a slight overlap of the bands, so these figures are only rough.", "The remaining notes are on the crystal's structure and ground state.", "The ground state's bands, in r²SCAN, touch or overlap only slightly, and that functional can close a real gap."]}, "run_times": {"this_property": ["r²SCAN single point with band energies, 5 runs (4 atoms, 720 k-points): from 10 s (bands at 96 k-points) to 15 s (bands at 525 k-points) on 4 vCPUs (AMD EPYC), summing to 63 s.", "BoltzTraP2, band interpolation and Boltzmann transport, 3 runs (4 atoms, 2 bands): from 3 s (96 irreducible k-points) to 6 s (525 irreducible k-points) on 4 vCPUs (AMD EPYC), summing to 14 s.", "Together these used 5.1 vCPU-minutes."]}}